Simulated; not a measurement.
{"series": "on hydroxylated monoclinic ZrO₂(-111), with 4.5 bridging OH per nm²: first a precursor of Zr binds at O–H and loses NMe₂ as HNMe₂; and in this step O₃ enters a C–H bond of the grafted group's NMe₂", "what_changes": "the rest of the precursor", "about": "These values are gathered from the members' own records, and the series may have further members that aren't given here. A pair of members is compared in the methods that have both. The methods disagree on it if two put it in opposite orders, each by more than any stated margin, and it's otherwise too close to tell if one is within that margin. Signs are counted likewise. A percentage is null where the mean size is within the margin. Agreement between methods doesn't show that they're right.", "quantities": [{"quantity": "the barrier from the lowest earlier minimum on the surface to the saddle, in eV", "methods_and_checks": ["Plane-wave PAW DFT on slabs in the DFT code, with no zero-point terms. A learned potential proposed the structures, r²SCAN+rVV10 converged them, and any other method is a single point on those. This sort of step hasn't been checked against measurements. Where 17 of our saddles' energies from the gas were set against experiments, mostly for small molecules on silicon and metals, r²SCAN+rVV10 was off by 0.38 eV on average (70% of their mean size), and too low in 16. On the same structures the error was 0.30 eV (55%) in rev-vdW-DF2, 0.28 eV (51%) in RPBE. RPBE has no dispersion term, so can put a state that dispersion binds, as it does a large adsorbed molecule, far too high. The methods' agreement is therefore also counted without it."], "members": [{"member": "Zr(NMe₂)₄", "note": "Its own record lists a doubt.", "r²SCAN+rVV10": 1.36, "HSE06-D3(BJ)": 1.22, "rev-vdW-DF2": 1.0, "RPBE": 0.51, "ωB97M-V": 1.48}, {"member": "ZrCp(NMe₂)₃", "note": "Its own record lists a doubt.", "r²SCAN+rVV10": 1.05, "HSE06-D3(BJ)": 1.1, "rev-vdW-DF2": 0.8, "RPBE": 0.71}], "agreement": {"margin": 0.03, "all methods but RPBE": {"on_each_member's_sign": {"agree": 2, "disagree": 0}, "on_each_pair's_order": {"agree": 1, "disagree": 0}}, "all methods": {"on_each_member's_sign": {"agree": 2, "disagree": 0}, "on_each_pair's_order": {"agree": 0, "disagree": 1}}, "HSE06-D3(BJ) against r²SCAN+rVV10": {"on_each_member's_sign": {"agree": 2, "disagree": 0}, "on_each_pair's_order": {"agree": 1, "disagree": 0}, "mean_difference": -0.045, "mean_absolute_difference_as_percent_of_the_mean_size": 7.9, "mean_absolute_difference_in_changes_between_members_as_percent_of_their_mean_size": 61.3}, "rev-vdW-DF2 against r²SCAN+rVV10": {"on_each_member's_sign": {"agree": 2, "disagree": 0}, "on_each_pair's_order": {"agree": 1, "disagree": 0}, "mean_difference": -0.305, "mean_absolute_difference_as_percent_of_the_mean_size": 25.3, "mean_absolute_difference_in_changes_between_members_as_percent_of_their_mean_size": 35.5}, "RPBE against r²SCAN+rVV10": {"on_each_member's_sign": {"agree": 2, "disagree": 0}, "on_each_pair's_order": {"agree": 0, "disagree": 1}, "mean_difference": -0.595, "mean_absolute_difference_as_percent_of_the_mean_size": 49.4, "mean_absolute_difference_in_changes_between_members_as_percent_of_their_mean_size": 164.5}}}, {"quantity": "the largest rise on the whole way from the reactants to the products, any desorption included, in eV", "methods_and_checks": ["Plane-wave PAW DFT on slabs in the DFT code, with no zero-point terms. A learned potential proposed the structures, r²SCAN+rVV10 converged them, and any other method is a single point on those. This sort of step hasn't been checked against measurements. Where 17 of our saddles' energies from the gas were set against experiments, mostly for small molecules on silicon and metals, r²SCAN+rVV10 was off by 0.38 eV on average (70% of their mean size), and too low in 16. On the same structures the error was 0.30 eV (55%) in rev-vdW-DF2, 0.28 eV (51%) in RPBE. RPBE has no dispersion term, so can put a state that dispersion binds, as it does a large adsorbed molecule, far too high. The methods' agreement is therefore also counted without it."], "members": [{"member": "Zr(NMe₂)₄", "note": "Its own record lists a doubt.", "r²SCAN+rVV10": 1.36, "HSE06-D3(BJ)": 1.22, "rev-vdW-DF2": 1.0, "RPBE": 0.51, "ωB97M-V": 1.48}, {"member": "ZrCp(NMe₂)₃", "note": "Its own record lists a doubt.", "r²SCAN+rVV10": 1.05, "HSE06-D3(BJ)": 1.1, "rev-vdW-DF2": 0.8, "RPBE": 0.71}], "agreement": {"margin": 0.03, "all methods but RPBE": {"on_each_member's_sign": {"agree": 2, "disagree": 0}, "on_each_pair's_order": {"agree": 1, "disagree": 0}}, "all methods": {"on_each_member's_sign": {"agree": 2, "disagree": 0}, "on_each_pair's_order": {"agree": 0, "disagree": 1}}, "HSE06-D3(BJ) against r²SCAN+rVV10": {"on_each_member's_sign": {"agree": 2, "disagree": 0}, "on_each_pair's_order": {"agree": 1, "disagree": 0}, "mean_difference": -0.045, "mean_absolute_difference_as_percent_of_the_mean_size": 7.9, "mean_absolute_difference_in_changes_between_members_as_percent_of_their_mean_size": 61.3}, "rev-vdW-DF2 against r²SCAN+rVV10": {"on_each_member's_sign": {"agree": 2, "disagree": 0}, "on_each_pair's_order": {"agree": 1, "disagree": 0}, "mean_difference": -0.305, "mean_absolute_difference_as_percent_of_the_mean_size": 25.3, "mean_absolute_difference_in_changes_between_members_as_percent_of_their_mean_size": 35.5}, "RPBE against r²SCAN+rVV10": {"on_each_member's_sign": {"agree": 2, "disagree": 0}, "on_each_pair's_order": {"agree": 0, "disagree": 1}, "mean_difference": -0.595, "mean_absolute_difference_as_percent_of_the_mean_size": 49.4, "mean_absolute_difference_in_changes_between_members_as_percent_of_their_mean_size": 164.5}}}, {"quantity": "the saddle's energy from the gas, in eV", "methods_and_checks": ["Plane-wave PAW DFT on slabs in the DFT code, with no zero-point terms. A learned potential proposed the structures, r²SCAN+rVV10 converged them, and any other method is a single point on those. This sort of step hasn't been checked against measurements. Where 17 of our saddles' energies from the gas were set against experiments, mostly for small molecules on silicon and metals, r²SCAN+rVV10 was off by 0.38 eV on average (70% of their mean size), and too low in 16. On the same structures the error was 0.30 eV (55%) in rev-vdW-DF2, 0.28 eV (51%) in RPBE. RPBE has no dispersion term, so can put a state that dispersion binds, as it does a large adsorbed molecule, far too high. The methods' agreement is therefore also counted without it."], "members": [{"member": "Zr(NMe₂)₄", "note": "Its own record lists a doubt.", "r²SCAN+rVV10": -0.48, "HSE06-D3(BJ)": -0.19, "rev-vdW-DF2": -0.46, "RPBE": -0.11, "ωB97M-V": 0.12}, {"member": "ZrCp(NMe₂)₃", "note": "Its own record lists a doubt.", "r²SCAN+rVV10": -0.38, "HSE06-D3(BJ)": 0.08, "rev-vdW-DF2": -0.23, "RPBE": 0.56}], "agreement": {"margin": 0.03, "all methods but RPBE": {"on_each_member's_sign": {"agree": 0, "disagree": 2}, "on_each_pair's_order": {"agree": 1, "disagree": 0}}, "all methods": {"on_each_member's_sign": {"agree": 0, "disagree": 2}, "on_each_pair's_order": {"agree": 1, "disagree": 0}}, "HSE06-D3(BJ) against r²SCAN+rVV10": {"on_each_member's_sign": {"agree": 1, "disagree": 1}, "on_each_pair's_order": {"agree": 1, "disagree": 0}, "mean_difference": 0.375, "mean_absolute_difference_as_percent_of_the_mean_size": 87.2, "mean_absolute_difference_in_changes_between_members_as_percent_of_their_mean_size": 170.0}, "rev-vdW-DF2 against r²SCAN+rVV10": {"on_each_member's_sign": {"agree": 2, "disagree": 0}, "on_each_pair's_order": {"agree": 1, "disagree": 0}, "mean_difference": 0.085, "mean_absolute_difference_as_percent_of_the_mean_size": 19.8, "mean_absolute_difference_in_changes_between_members_as_percent_of_their_mean_size": 130.0}, "RPBE against r²SCAN+rVV10": {"on_each_member's_sign": {"agree": 1, "disagree": 1}, "on_each_pair's_order": {"agree": 1, "disagree": 0}, "mean_difference": 0.655, "mean_absolute_difference_as_percent_of_the_mean_size": 152.3, "mean_absolute_difference_in_changes_between_members_as_percent_of_their_mean_size": 570.0}}}, {"quantity": "the adsorption energy, in eV", "methods_and_checks": ["Plane-wave PAW DFT on slabs in the DFT code, with no zero-point terms. A learned potential proposed the structures, r²SCAN+rVV10 converged them, and any other method is a single point on those. This sort of step hasn't been checked against measurements. Where 17 of our saddles' energies from the gas were set against experiments, mostly for small molecules on silicon and metals, r²SCAN+rVV10 was off by 0.38 eV on average (70% of their mean size), and too low in 16. On the same structures the error was 0.30 eV (55%) in rev-vdW-DF2, 0.28 eV (51%) in RPBE. RPBE has no dispersion term, so can put a state that dispersion binds, as it does a large adsorbed molecule, far too high. The methods' agreement is therefore also counted without it."], "members": [{"member": "Zr(NMe₂)₄", "note": "Its own record lists a doubt. In its adsorbed state the surface is already a radical, so the gas has begun to react.", "r²SCAN+rVV10": -1.84, "HSE06-D3(BJ)": -1.4, "rev-vdW-DF2": -1.46, "RPBE": -0.62, "ωB97M-V": -1.37}, {"member": "ZrCp(NMe₂)₃", "note": "Its own record lists a doubt. In its adsorbed state the surface is already a radical, so the gas has begun to react.", "r²SCAN+rVV10": -1.43, "HSE06-D3(BJ)": -1.02, "rev-vdW-DF2": -1.03, "RPBE": -0.16}], "agreement": {"margin": 0.03, "all methods but RPBE": {"on_each_member's_sign": {"agree": 2, "disagree": 0}, "on_each_pair's_order": {"agree": 1, "disagree": 0}}, "all methods": {"on_each_member's_sign": {"agree": 2, "disagree": 0}, "on_each_pair's_order": {"agree": 1, "disagree": 0}}, "HSE06-D3(BJ) against r²SCAN+rVV10": {"on_each_member's_sign": {"agree": 2, "disagree": 0}, "on_each_pair's_order": {"agree": 1, "disagree": 0}, "mean_difference": 0.425, "mean_absolute_difference_as_percent_of_the_mean_size": 26.0, "mean_absolute_difference_in_changes_between_members_as_percent_of_their_mean_size": 7.3}, "rev-vdW-DF2 against r²SCAN+rVV10": {"on_each_member's_sign": {"agree": 2, "disagree": 0}, "on_each_pair's_order": {"agree": 1, "disagree": 0}, "mean_difference": 0.39, "mean_absolute_difference_as_percent_of_the_mean_size": 23.9, "mean_absolute_difference_in_changes_between_members_as_percent_of_their_mean_size": 4.9}, "RPBE against r²SCAN+rVV10": {"on_each_member's_sign": {"agree": 2, "disagree": 0}, "on_each_pair's_order": {"agree": 1, "disagree": 0}, "mean_difference": 1.25, "mean_absolute_difference_as_percent_of_the_mean_size": 76.1, "mean_absolute_difference_in_changes_between_members_as_percent_of_their_mean_size": 12.2}}}, {"quantity": "the reaction energy, in eV", "methods_and_checks": ["Plane-wave PAW DFT on slabs in the DFT code, with no zero-point terms. A learned potential proposed the structures, r²SCAN+rVV10 converged them, and any other method is a single point on those. This sort of step hasn't been checked against measurements. Where 17 of our saddles' energies from the gas were set against experiments, mostly for small molecules on silicon and metals, r²SCAN+rVV10 was off by 0.38 eV on average (70% of their mean size), and too low in 16. On the same structures the error was 0.30 eV (55%) in rev-vdW-DF2, 0.28 eV (51%) in RPBE. RPBE has no dispersion term, so can put a state that dispersion binds, as it does a large adsorbed molecule, far too high. The methods' agreement is therefore also counted without it."], "members": [{"member": "Zr(NMe₂)₄", "note": "Its own record lists a doubt. In RPBE another of its products lies lower.", "r²SCAN+rVV10": -2.66, "HSE06-D3(BJ)": -2.56, "rev-vdW-DF2": -2.31, "RPBE": -1.38, "ωB97M-V": -2.85}, {"member": "ZrCp(NMe₂)₃", "note": "Its own record lists a doubt.", "r²SCAN+rVV10": -3.07, "HSE06-D3(BJ)": -3.06, "rev-vdW-DF2": -2.76, "RPBE": -1.93}], "agreement": {"margin": 0.03, "all methods but RPBE": {"on_each_member's_sign": {"agree": 2, "disagree": 0}, "on_each_pair's_order": {"agree": 1, "disagree": 0}}, "all methods": {"on_each_member's_sign": {"agree": 2, "disagree": 0}, "on_each_pair's_order": {"agree": 1, "disagree": 0}}, "HSE06-D3(BJ) against r²SCAN+rVV10": {"on_each_member's_sign": {"agree": 2, "disagree": 0}, "on_each_pair's_order": {"agree": 1, "disagree": 0}, "mean_difference": 0.055, "mean_absolute_difference_as_percent_of_the_mean_size": 1.9, "mean_absolute_difference_in_changes_between_members_as_percent_of_their_mean_size": 22.0}, "rev-vdW-DF2 against r²SCAN+rVV10": {"on_each_member's_sign": {"agree": 2, "disagree": 0}, "on_each_pair's_order": {"agree": 1, "disagree": 0}, "mean_difference": 0.33, "mean_absolute_difference_as_percent_of_the_mean_size": 11.5, "mean_absolute_difference_in_changes_between_members_as_percent_of_their_mean_size": 9.8}, "RPBE against r²SCAN+rVV10": {"on_each_member's_sign": {"agree": 2, "disagree": 0}, "on_each_pair's_order": {"agree": 1, "disagree": 0}, "mean_difference": 1.21, "mean_absolute_difference_as_percent_of_the_mean_size": 42.2, "mean_absolute_difference_in_changes_between_members_as_percent_of_their_mean_size": 34.1}}}]}